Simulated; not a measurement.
{"formula": "LaCoRuP2", "space_group": "I-4m2", "property": "optical response and colour of a metal", "method": {"name": "r²SCAN", "program": "dft", "known_error": "In our tests on 21 metals, its reflectance near 633 nm missed the measured one by 4 percentage points in the median, but by 19 to 28 in copper, TiN and AuAl₂, and in an earlier test by 38 in VN."}, "notes": ["The spectrum is that of independent particles, without local fields or spin–orbit coupling. The free electrons' damping isn't calculated, but taken as 0.1 eV. The transitions between bands are smeared by 0.1 eV, and their lifetimes, which would smooth peaks and dips, are left out.", "A reflectance is a flat surface's at normal incidence, and the colour is that of its mirror reflection in daylight. They and ε are means over polarisations. The film is free-standing and has that mean ε, and the sunlight is AM1.5G. The sphere is far smaller than the wavelength, and a value for a range is a mean over photon energy.", "r²SCAN misplaces the f levels of La, so the transitions from or to them are unreliable.", "The lowest plasmon is taken as the first energy at which ε₁ rises through zero with an ε₂ under 2, or under 5 if that zero is sharp. The strongest peak of energy loss can lie far higher. Over 8 eV ε₁ often grazes zero, so the plasmon can be many eV wide, and another zero could have counted. Its energy hasn't been tested against measurement.", "The remaining notes are on the crystal's structure and ground state.", "r²SCAN puts the magnetic metals Cr, Fe and Co too low in energy beside many of their compounds, so one that has been made can seem unstable, most of all where that element is among its competing phases."], "values": {"unscreened_plasma_energy_of_free_electrons_eV": 3.8, "least_unscreened_plasma_energy_over_polarisations_eV": 3.65, "polarisation_of_plasmon_and_onset": "along c", "lowest_plasmon_eV": 8.25, "interband_onset_eV": null, "reflectance_percent": {"450 nm": 46, "550 nm": 49, "633 nm": 50, "650 nm": 51}, "permittivity_at_633_nm": {"ε1": 3.5, "ε2": 16}, "interband_ε2": {"0.5 eV": 47, "0.75 eV": 28, "1 eV": 23, "1.25 eV": 23, "1.5 eV": 19, "2 eV": 15, "3 eV": 9.8, "5 eV": 9.5}, "colour_CIELAB": {"L*": 75, "a*": -2, "b*": 3, "C*": 4}, "sunlight_absorbed_by_an_opaque_piece_percent": 47, "daylight_through_a_10_nm_film_percent": 24, "width_of_hyperbolic_range_eV": 0.0, "absorption_of_a_small_sphere_in_water_um2_per_um3": {"400 to 700 nm": 17, "700 to 1350 nm": 6.6}, "mean_interband_ε2_from_800_to_2500_nm": 27}, "structure": {"cell": {"a": 3.832, "c": 11.528}, "sites": [["La", "2a", 0, 0, 0], ["Co", "2c", 0, 0.5, 0.25], ["Ru", "2d", 0, 0.5, 0.75], ["P", "4e", 0, 0, 0.3546]], "relaxed_in": "r²SCAN", "starting_structure": "a calculated one from the Alexandria database"}, "ground_state": {"method": "r²SCAN", "program": "dft", "energy_above_hull_meV_per_atom": 20, "magnetic_order": "none"}, "notes_on_the_results": {"notes": ["The free electrons' plasma energy is 3.80 eV (3.7 across c and 4.1 along c). The plasmon is given for light polarised along c, where the crystal conducts best. That polarisation's ε₁ first rises through zero at 2.22 eV, but with an ε₂ of 6.6 that is too damped to count as a plasmon. The lowest zero that is sharp, or has little loss, is the plasmon at 8.25 eV.", "Up to 8 eV, the mean ε₂ of the transitions between bands has local peaks of 47 at 0.5 eV, 22 at 2.3 eV and 11 at 5.2 eV. For light polarised along c, the ε₂ of the transitions between bands is already over 1 at 0.3 eV, the lowest energy that is looked at, so no onset is given. A clear window, in which it stays under 1 just above the plasmon, is looked for only where the plasmon lies under 5 eV.", "At 633 nm, by axis, ε is 7.5 + 19i across c and −4.4 + 10i along c. Depending on the polarisation, it reflects 48% across c and 54% along c, a contrast of 5 points by the unrounded values.", "The absorption of a small sphere of it in water has no strong, clear peak between 0.5 and 5 eV, but rises to 40 μm² per μm³ by 5 eV. The sphere's plasmon needs ε₁ near −3.5 and a small ε₂.", "From 5.64 eV to 7.57 eV, ε₁ is negative for one polarisation and positive for another, and that is the widest of several such stretches. But to count as hyperbolic it has to be larger in size than ε₂ in both, and no such range is 0.05 eV wide. Within that stretch it comes nearest at 6.60 eV, where ε is 1.1 + 6.0i across c and −1.7 + 6.6i along c."]}, "run_times": {"this_property": ["r²SCAN single point with independent-particle optics (5 atoms, 800 k-points, 400-point k-mesh for the optics, 76 bands, k·p interpolation between the k-points): 67 s on 4 vCPUs (Intel Xeon)."]}}